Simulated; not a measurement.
{"formula": "Sr3Al2P4", "space_group": "C2/c", "property": "point defect", "of": {"defect": "interstitial H"}, "method": {"name": "HSE06 supercell at one k-point, with the atoms held where r²SCAN left them after a search in PBEsol, and corrected for its size", "program": "VASP 6.6.1, with our DFT code for the band gap and the permittivities, and pydefect 0.10.1 for the correction", "known_error": "Hydrogen's levels were 0.09 eV from measured ones on average in eight semiconductors."}, "notes": ["Charges from +1 to −1 were calculated, in a supercell of 54 atoms whose images lie 10.2 Å apart. There, at one mean-value k-point, away from Γ, VASP relaxed twelve defect structures with PBEsol, and then, with r²SCAN, the best at each charge that the defect held. A relaxation stops, often at its first step in the second functional, once it is predicted to gain under 4 meV more in the first or 8 meV in the second, and that gain is counted. One that runs out of steps may have up to 50 meV left. The size correction (after Kumagai and Oba) uses a static permittivity of 13.3 to 17.2 by axis.", "Only its likeliest places were calculated, so a lower one may have been missed. Only the nearest neighbours are listed, so longer bonds may be left out.", "The remaining notes are on the crystal's structure and ground state.", "The gap in r²SCAN is typically 20 to 30% too narrow, by our tests."], "caution": "The crystal's structure or ground state is in some doubt; see the notes after the results.", "structure": {"cell": {"a": 13.199, "b": 10.184, "c": 6.682, "beta": 91.21}, "sites": [["Sr", "4e", 0, 0.0983, 0.25], ["Sr", "8f", 0.1226, 0.3692, 0.5427], ["Al", "8f", 0.2051, 0.1231, 0.9197], ["P", "8f", 0.1186, 0.3225, 0.0237], ["P", "8f", 0.1608, 0.0789, 0.5789]], "relaxed_in": "r²SCAN", "starting_structure": "a calculated one from the Materials Project"}, "values": {"host_band_gap_eV": 1.98, "stable_charges": [1, -1], "transition_levels": [{"charges": "+1/-1", "above_valence_band_eV": 1.38, "below_conduction_band_eV": 0.6}]}, "ground_state": {"method": "r²SCAN", "program": "our DFT code", "energy_above_hull_meV_per_atom": 0, "magnetic_order": "none"}, "notes_on_the_results": {"notes": ["VASP then ran HSE06 on four of the defect's structures and on the perfect cell, with the atoms held. Those are the states that were stable in r²SCAN or might become so, and the hybrid hasn't tested any other charge. The valence-band top is the perfect cell's highest level, moved by r²SCAN's step from its k-point to the true top, and the gap of 2.0 eV is HSE06's by our DFT code.", "As the Fermi level rises through the gap, the defect's charge goes from +1 to −1. (+1/−1) lies 1.38 eV above the valence-band top and 0.60 eV below the conduction-band bottom. It takes more than one electron at once (negative U), and there the charge 0 lies 0.55 eV higher by a hydrogen-like estimate.", "Counting from the valence-band top, the study from r²SCAN's energies, in the same gap, has (+1/−1) at 1.37 eV.", "At a charge of +1, it has 1 P at 1.45 Å. At a charge of −1, it has 1 Al at 1.78 Å and 1 Sr at 2.26 Å.", "The remaining notes are on the crystal's structure and ground state.", "Learned potentials relaxed some other structures of this formula and put them higher, and DFT didn't calculate them, so one may still be lower."]}, "run_times": {"this_property": ["Our DFT code, r²SCAN single point (18 atoms, 24 k-points): 9 s on 4 vCPUs (AMD EPYC).", "Our DFT code, HSE06 single point (18 atoms, 36 k-points): 84 s on 32 vCPUs (AMD EPYC).", "Our DFT code, r²SCAN single point with band energies (18 atoms, 50 k-points, bands at 4 k-points): 13 s on 4 vCPUs (AMD EPYC).", "Our DFT code, r²SCAN DFPT Γ-point phonons, permittivity and Born charges with their ground state (18 atoms, 32 k-points, further k-points of its own for the field's response): 81 s on 16 vCPUs (AMD EPYC).", "pydefect, finite-size charge corrections, 20 runs: 2 to 6 s each on 4 vCPUs (AMD EPYC), summing to 67 s.", "Its runs, timed or not, include those on the perfect crystal, and the semilocal search for the defect's structures."]}}